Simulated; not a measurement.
{"formula": "Co2Rh7", "space_group": "P-31m", "property": "altermagnetism and spin splitting", "method": {"name": "r²SCAN", "program": "dft", "known_error": "Its classing of a given order agreed with a second analysis for all 137 antiferromagnets in our tests, so it is as sure as the calculated order and structure."}, "notes": ["The remaining notes are on the crystal's structure and ground state.", "r²SCAN puts the magnetic metals Cr, Fe and Co too low in energy beside many of their compounds, so one that has been made can seem unstable, most of all where that element is among its competing phases.", "r²SCAN can give a metal moments that are too large, or that the real one lacks, and can choose the wrong order."], "caution": "The crystal's structure or ground state is in some doubt; see the notes after the results.", "values": {"is_altermagnet": false, "largest_spin_moment_within_a_sphere_μB": 2.25}, "structure": {"cell": {"a": 4.608, "c": 6.499}, "sites": [["Co", "2c", "1/3", "2/3", 0], ["Rh", "1a", 0, 0, 0], ["Rh", "6k", 0.3346, 0, 0.3261]], "relaxed_in": "r²SCAN", "starting_structure": "a calculated one from the Alexandria database"}, "ground_state": {"method": "r²SCAN", "program": "dft", "energy_above_hull_meV_per_atom": 43, "magnetic_order": "antiferromagnetic"}, "notes_on_the_results": {"notes": ["In the calculated order, spins are parallel out to 5.32 Å, and opposed in all of the Co–Co pairs at 6.50 Å and in all at 7.02 Å. The real crystal's pattern can be another.", "It isn't an altermagnet, since a translation takes one spin's atoms to the other's, which makes the two spins' bands the same at every k-point. None of the orders that were searched is one.", "The remaining notes are on the crystal's structure and ground state.", "The ground state leaves out spin–orbit coupling, which is strong on Rh, and can change or remove the moments, and with them the order and any gap."]}}